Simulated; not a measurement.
{"formula": "BaZrBi2", "space_group": "R-3m", "property": "optical response and colour of a metal", "method": {"name": "r²SCAN+rVV10", "program": "dft", "known_error": "In our tests on 21 metals, its reflectance near 633 nm missed the measured one by 4 percentage points in the median, but by 19 to 28 in copper, TiN and AuAl₂, and in an earlier test by 38 in VN."}, "notes": ["The spectrum is that of independent particles, without local fields or spin–orbit coupling. The free electrons' damping isn't calculated, but taken as 0.1 eV. The transitions between bands are smeared by 0.1 eV, and their lifetimes, which would smooth peaks and dips, are left out.", "A reflectance is a flat surface's at normal incidence, and the colour is that of its mirror reflection in daylight. They and ε are means over polarisations. The film is free-standing and has that mean ε, and the sunlight is AM1.5G. The sphere is far smaller than the wavelength, and a value for a range is a mean over photon energy. The dip is the lowest clear local minimum from 390 to 750 nm, and its place is only rough.", "The lowest plasmon is taken as the first energy at which ε₁ rises through zero with an ε₂ under 2, or under 5 if that zero is sharp. The strongest peak of energy loss can lie far higher. Over 8 eV ε₁ often grazes zero, so the plasmon can be many eV wide, and another zero could have counted. Its energy hasn't been tested against measurement."], "structure": {"cell": {"a": 4.436, "c": 23.899}, "sites": [["Ba", "3a", 0, 0, 0], ["Zr", "3b", 0, 0, 0.5], ["Bi", "6c", 0, 0, 0.235]], "relaxed_in": "r²SCAN+rVV10", "starting_structure": "a calculated one from the Alexandria database"}, "values": {"unscreened_plasma_energy_of_free_electrons_eV": 2.24, "least_unscreened_plasma_energy_over_polarisations_eV": 1.94, "polarisation_of_plasmon_and_onset": "across c", "lowest_plasmon_eV": 11.63, "interband_onset_eV": null, "reflectance_percent": {"450 nm": 40, "550 nm": 37, "633 nm": 36, "650 nm": 37}, "permittivity_at_633_nm": {"ε1": 5.0, "ε2": 9.7}, "dip_in_reflectance": {"wavelength_nm": 600, "reflectance_percent": 35}, "interband_ε2": {"0.5 eV": 6.5, "0.75 eV": 23, "1 eV": 24, "1.25 eV": 20, "1.5 eV": 16, "2 eV": 9.4, "3 eV": 10, "5 eV": 7.3}, "colour_CIELAB": {"L*": 67, "a*": -1, "b*": -4, "C*": 4}, "sunlight_absorbed_by_an_opaque_piece_percent": 56, "daylight_through_a_10_nm_film_percent": 38, "width_of_hyperbolic_range_eV": 0.0, "absorption_of_a_small_sphere_in_water_um2_per_um3": {"400 to 700 nm": 14, "700 to 1350 nm": 6.5}, "mean_interband_ε2_from_800_to_2500_nm": 19}, "ground_state": {"method": "r²SCAN+rVV10", "program": "dft", "energy_above_hull_meV_per_atom": 22, "magnetic_order": "none"}, "notes_on_the_results": {"notes": ["The free electrons' plasma energy is 2.24 eV (2.4 across c and 1.9 along c). The plasmon is given for light polarised across c, where the crystal conducts best. That polarisation's ε₁ first rises through zero at 0.43 eV, but with an ε₂ of 13 that is too damped to count as a plasmon. The lowest zero that is sharp, or has little loss, is the plasmon at 11.63 eV.", "Up to 8 eV, the mean ε₂ of the transitions between bands has local peaks of 24 at 0.9 eV and 13 at 3.7 eV. For light polarised across c, the ε₂ of the transitions between bands is already over 1 at 0.3 eV, the lowest energy that is looked at, so no onset is given. A clear window, in which it stays under 1 just above the plasmon, is looked for only where the plasmon lies under 5 eV.", "Between 0.5 and 5 eV, a small sphere of it in water absorbs with its most prominent peak at 1.80 eV, where its cross-section for each volume is 13 μm² per μm³ and ε is 0.92 + 11i for the polarisation that absorbs most. By 5 eV that cross-section has risen further, to 76. The sphere's plasmon needs ε₁ near −3.5 and a small ε₂.", "From 4.53 eV to 5.11 eV, ε₁ is negative for one polarisation and positive for another, and that is the widest of several such stretches. But to count as hyperbolic it has to be larger in size than ε₂ in both, and no such range is 0.05 eV wide. Within that stretch it comes nearest at 4.80 eV, where ε is −4.2 + 7.9i across c and 1.5 + 9.1i along c.", "The remaining notes are on the crystal's structure and ground state.", "Spin–orbit coupling takes the ground state's density of states at the Fermi level from 0.20 to 0.26 per eV per atom."]}, "run_times": {"this_property": ["r²SCAN+rVV10 single point with independent-particle optics (4 atoms, 500 k-points, 74 bands, k·p interpolation between the k-points): 41 s on 4 vCPUs (AMD EPYC)."]}}